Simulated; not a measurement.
{"formula": "K2HgSiTe4", "space_group": "I-42m", "property": "relaxed structure and formation energy", "method": {"name": "r²SCAN+rVV10", "program": "dft", "known_error": "On compounds with a large volume per atom in our tests, it missed measured formation enthalpies by 0.06 eV per atom and volumes by 1.7% on average. Its competing phases and elements may have used any of our builds. Put on one zero, their energies agreed within 0.13 meV per atom in nine of ten, but about one magnetic run in fifty ended in another state."}, "notes": ["A learned potential took the relaxation's first steps, and DFT finished it. No distortion of lower symmetry was looked for, except any that an order of spins or orbitals brings, so the crystal may be unstable against one.", "The values with spin–orbit coupling rest on a further run, with no atom moved. All the others leave it out.", "The hull is built from a list of measured and predicted phases of these elements, in the same method. Most of those were relaxed by a learned potential and then loosely by DFT, which in a few left the potential's cell as it was.", "Our list of phases has no other structure of this formula, so none was compared.", "Without spin–orbit coupling, a narrow gap in r²SCAN+rVV10 of a compound of Sb, Te, Hg or Tl can be too wide as well as too narrow.", "With spin–orbit coupling a gap in r²SCAN+rVV10 is usually too narrow, so it needn't be nearer the real one than the gap without."], "structure": {"cell": {"a": 8.491, "c": 7.214}, "sites": [["K", "4c", 0, 0.5, 0], ["Hg", "2a", 0, 0, 0], ["Si", "2b", 0, 0, 0.5], ["Te", "8i", 0.1677, 0.1677, 0.2838]], "relaxed_in": "r²SCAN+rVV10", "before_relaxation": {"source": "a calculated one, made by putting other elements into a structure from the Materials Project or the Crystallography Open Database and relaxing it with the learned potential PET-OMat", "space_group": "I-42m", "cell": {"a": 8.725, "c": 7.386}, "sites": [["K", "4c", 0, 0.5, 0], ["Hg", "2a", 0, 0, 0], ["Si", "2b", 0, 0, 0.5], ["Te", "8i", 0.1635, 0.1635, 0.2855]]}}, "values": {"formation_energy_eV_per_atom": -0.651, "energy_above_hull_meV_per_atom": 0, "cohesive_energy_eV_per_atom": 2.83, "band_gap_eV": 0.97, "gap_is_direct": false, "least_direct_gap_eV": 1.06, "density_g_per_cm3": 5.22, "volume_Å3_per_atom": 32.51, "magnetic_order": "none", "formation_energy_with_spin_orbit_eV_per_atom": -0.65, "band_gap_with_spin_orbit_eV": 0.82, "least_direct_gap_with_spin_orbit_eV": 0.98, "dimensions_of_bonding": 3, "is_polar": false, "nearest_neighbours_Å": {"Si–Te": 2.55, "Hg–Te": 2.87, "K–Te": 3.52}, "neighbours": {"K": "8 Te (4 at 3.52 and 4 at 3.77 Å) and 2 K at 3.61 Å", "Hg": "4 Te at 2.87 Å [HgTe₄, with angles of 89 and 121°]", "Si": "4 Te at 2.55 Å [SiTe₄ tetrahedron, angles 105 to 112°]", "Te": "1 Si at 2.55 Å, 1 Hg at 2.87 Å (Si–Te–Hg 83°) and 4 K (2 at 3.52 and 2 at 3.77 Å)"}, "shortest_distances_of_other_pairs_Å": {"Hg–Si": 3.61}, "lowest_mixture_of_other_formulas": [{"formula": "K3SiTe3", "space_group": "C2/m", "share_of_atoms": 0.438, "formation_energy_eV_per_atom": -0.974, "structure_is_from": "the Materials Project"}, {"formula": "Hg2SiTe4", "space_group": "I-4", "share_of_atoms": 0.219, "formation_energy_eV_per_atom": -0.147, "structure_is_by_analogy": true}, {"formula": "K2SiTe4", "space_group": "P2_1/c", "share_of_atoms": 0.219, "formation_energy_eV_per_atom": -0.691, "structure_is_by_analogy": true}, {"formula": "HgTe", "space_group": "F-43m", "share_of_atoms": 0.125, "formation_energy_eV_per_atom": -0.161, "structure_is_from": "the Materials Project"}], "energy_above_that_mixture_meV_per_atom": -21}, "notes_on_the_results": {"notes": ["Through its 4 Te, Hg shares edges with 2 Si. Through its 4 Te, Si shares edges with 2 Hg. That count leaves out K.", "The formation energy is relative to bcc K, solid Hg, diamond Si and trigonal Te.", "The relaxed crystal is itself among the listed phases, one from Alexandria.", "No moments survive from a start with parallel spins.", "The band gap is indirect, from a point near k = (0.12, 0.13, 0.75) to the zone-boundary point k = (1, 0, 0). At their nearest, the two edges' k-points lie 0.25 Å⁻¹ apart. The least direct gap lies at the zone-boundary point k = (1, 0, 0). Here k is in the reciprocal axes of the conventional cell."]}, "run_times": {"relaxation_and_ground_state": ["The learned potential PET-MAD, first guess at the structure, which DFT may not use (8 atoms): 11 s on 4 vCPUs (AMD EPYC).", "r²SCAN+rVV10 single point, 3 runs (8 atoms): from 8 s (45 k-points) to 17 s (144 k-points) on 4 vCPUs (Intel Xeon), summing to 42 s.", "r²SCAN+rVV10 relaxation (8 atoms, 32 k-points, 5 steps): 12 s on 4 vCPUs (Intel Xeon 6975P-C).", "r²SCAN+rVV10 single point with band energies, 2 runs (8 atoms, 5×5×5 k-mesh): 23 s (bands at 22 k-points) and 24 s (bands at 59 k-points) on 4 vCPUs (Intel Xeon Platinum 8488C).", "r²SCAN+rVV10+SOC single point with band energies (8 atoms, 45 k-points, bands at 10 k-points): 20 s on 4 vCPUs (AMD EPYC 9R45).", "r²SCAN+rVV10+SOC single point with band energies (8 atoms, 45 k-points, with a search for the band edges over many further k-points): 4 s on one H100 GPU.", "Together these used 8.8 vCPU-minutes and 4 s of an H100."]}}